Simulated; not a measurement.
{"material": "amorphous SiO₂/largely crystalline HfO₂ with an oxide layer of 50% Mg and 50% Po, at 10.9×10¹⁴ cations/cm²", "family": "thinner and thicker dipole layers between amorphous silica and largely crystalline hafnia", "design": {"dopant": "Mg", "codopant": "Po", "share": 50, "cations": 12}, "added_cations_1e14_per_cm2": {"Mg": 5.44, "Po": 5.44}, "method": "Learned potentials made this structure. NEP89 quenched the two films, and PET-MAD relaxed them, and then, with every mass set to 25 u, melted the middle of the stack at 5000 K, held it at 3200 K for 4.5 ps, cooled it to 1400 K in 9 ps and then to 100 K, and relaxed it. r²SCAN at 500 eV (PAW, Γ point, dipole correction) then relaxed it for up to 12 steps, towards 0.12 eV/Å. Atoms tagged 0 stayed where the potentials put them, and those tagged 2 moved as one body. The undoped stacks' and crystalline oxides' values were calculated beforehand in the DFT code, with the same PAW files. A threshold shift is the vacuum step of a blank, which is the same stack with a layer of HfO₂, less this stack's. The blank's layer has as many cations as this one. What HSE06 adds to the blank is taken from a blank with eight. No cell was tested for whether bonds still join the silica to the hafnia.", "check_against_measurements": "At this dose the method failed its check. With La, Al and Y, mean shifts from the blank were 0.37 V off, where predicting no shift gives 0.29, though the three came out in the measured order. From the stack with no layer, which wasn't the check's zero, they were 0.20 V off. The measured values were interpolated or scaled from other doses, and the other elements and quantities are unchecked at this one. Measured with Mg alone, in other stacks: −0.2 V (Ritzenthaler et al., ICICDT 2015) and −0.5 V (Sato et al., VLSI Symposium 2008), both at unknown doses. No measured shift was compared for Po.", "limits": "There is no silicon channel, gate metal or fixed charge, and the layer was put at the interface by hand. The potentials have no explicit long-range electrostatics. PET-MAD's energies favour large dipoles more than r²SCAN's do, so it probably exaggerates differences between layers. The slab's free faces can set its gap. The melt's height is fixed by an assumed volume for each oxide, which the added thickness mostly repeats.", "note": "This is one small glass. Its step scatters from glass to glass by 0.6 to 1.2 V, depending on the layer, so only the mean of many is a prediction. A state's shares are as the DFT code divides it among the atoms, and another division would give other shares.", "zero_of_the_shifts": "The blank only adds HfO₂ to HfO₂, which should shift nothing, yet its vacuum step lies 0.41 ± 0.05 V from that of the stack with no layer, for an unknown cause. So the zero of these shifts is unsure by about that much, and those from the blank were mostly more negative than the measured ones.", "threshold_shift_of_all_cells_V": {"mean": -0.661, "standard_error": 0.072, "cells": 127, "mean_from_the_stack_with_no_layer": -0.252}, "r2SCAN": {"vacuum_step_hafnia_less_silica_eV": -0.187, "slab_gap_eV": 3.437, "highest_filled_state_shares": {"O": 0.95, "Si": 0.0, "Hf": 0.05, "Mg": 0.0, "Po": 0.0}, "lowest_empty_state_shares": {"O": 0.5, "Si": 0.02, "Hf": 0.03, "Mg": 0.01, "Po": 0.44}, "threshold_shift_V": -1.691, "largest_force_left_eV_per_angstrom": 0.524, "dopants": {"Mg": {"effective_coordination_number": 4.61, "oxygen_bond_angstrom": 2.036, "share_of_its_oxygens_on_Si": 0.29, "share_of_its_oxygens_on_Hf": 0.58}, "Po": {"effective_coordination_number": 3.79, "oxygen_bond_angstrom": 2.085, "share_of_its_oxygens_on_Si": 0.22, "share_of_its_oxygens_on_Hf": 0.61}}, "Si_O_Si_bridges": 43, "oxygens_on_one_Si": 10, "O_O_bonds": 0}, "structure_from_the_learned_potentials": {"cell_angstrom": [10.5, 10.5, 30.0], "elements": "O O O O O O Si O O O O Si O Si O O O O O O Si Si O O O Si O O Si Si O O Si O O O Si Si O O O Si O Si O Si O O O O O Si Si Si O O Si Si O Si O Si O Si O O O Si O O O Si O O O Hf O O O Hf Hf Hf O O O Hf Hf O O O O O O O O O O O Hf O O Hf O Hf O Hf O O Hf Hf O O Hf O O Hf Hf Hf O O O O O Hf Hf Hf O O O O O O Hf O O O Hf Hf O O Hf Hf O O O O Mg O O Mg O Mg O O O O Mg O O Mg Po Po Po O Mg O O O Po O Po O O Po", "tags": "100011010110110101000100011010111101001101001011100110001101101100100010121122221211212212122221111112212112212121122112222121111212211211122212111111111111111111111111111111", "positions_angstrom": [[3.398, 6.912, 11.794], [0.661, 9.747, 8.274], [6.392, 0.08, 6.009], [7.056, 6.276, 7.899], [9.27, 1.307, 12.137], [6.569, 4.3, 9.725], [3.548, 4.322, 8.521], [2.906, 1.417, 12.362], [1.014, 5.761, 5.651], [4.862, 0.285, 14.139], [9.041, 9.247, 12.53], [2.032, 4.522, 5.95], [7.386, 8.184, 10.673], [6.26, 9.163, 10.008], [0.21, 8.219, 6.156], [8.819, 2.244, 9.656], [8.786, 9.761, 6.999], [3.733, 5.433, 9.655], [6.623, 9.384, 8.424], [3.448, 2.837, 9.168], [7.683, 5.137, 8.83], [9.756, 0.075, 13.058], [4.848, 4.446, 7.552], [6.923, 8.059, 6.074], [3.56, 4.6, 5.298], [10.211, 6.43, 9.666], [5.255, 5.003, 11.848], [0.083, 6.417, 8.063], [1.737, 9.827, 9.421], [8.781, 2.547, 8.024], [6.058, 10.466, 10.855], [2.622, 4.392, 11.779], [4.289, 0.379, 15.637], [3.236, 9.491, 11.932], [0.452, 0.403, 5.896], [0.002, 3.442, 11.483], [10.4, 6.648, 6.452], [6.131, 1.59, 6.577], [0.873, 5.635, 10.455], [9.939, 7.769, 10.572], [1.228, 3.154, 5.501], [0.952, 4.726, 11.801], [7.602, 1.926, 7.136], [0.953, 1.858, 6.462], [2.253, 8.341, 9.821], [5.069, 4.354, 5.945], [8.78, 5.685, 9.869], [9.424, 0.357, 14.63], [7.816, 3.505, 11.814], [2.431, 1.623, 7.072], [10.278, 2.245, 7.516], [2.039, 0.145, 12.062], [9.099, 2.639, 11.226], [3.51, 1.493, 8.264], [5.62, 2.829, 5.625], [5.017, 1.381, 7.73], [8.659, 7.952, 11.616], [6.278, 3.762, 11.258], [8.871, 6.285, 5.966], [3.797, 5.449, 11.255], [1.135, 0.094, 10.708], [7.275, 6.494, 6.307], [6.054, 2.055, 18.903], [3.489, 8.255, 10.876], [2.263, 4.556, 7.562], [8.531, 4.134, 7.892], [4.87, 8.267, 10.086], [10.399, 9.663, 6.829], [6.222, 5.468, 5.553], [3.064, 0.186, 9.073], [4.179, 9.388, 16.356], [7.186, 9.444, 6.888], [2.345, 9.503, 18.693], [4.238, 10.369, 24.689], [7.705, 1.675, 21.06], [9.472, 8.301, 20.52], [9.475, 2.723, 22.688], [7.735, 7.929, 24.644], [7.74, 10.372, 24.692], [5.986, 3.97, 24.272], [6.029, 3.141, 20.622], [7.737, 1.312, 23.167], [6.146, 9.779, 18.943], [4.337, 4.278, 17.171], [4.236, 2.676, 24.639], [0.655, 0.43, 19.245], [4.241, 6.557, 23.166], [9.488, 0.193, 22.878], [0.818, 8.484, 16.235], [4.235, 5.12, 24.697], [9.507, 9.607, 18.87], [2.481, 2.716, 22.687], [0.741, 5.116, 24.702], [9.483, 7.97, 22.686], [5.99, 0.194, 22.875], [7.781, 4.201, 20.711], [6.686, 7.252, 18.761], [3.306, 3.804, 14.471], [2.431, 3.03, 20.571], [7.739, 6.821, 21.031], [9.578, 6.858, 19.073], [5.99, 9.222, 24.264], [5.983, 2.72, 22.684], [4.085, 5.552, 19.06], [7.736, 5.121, 24.701], [9.451, 2.95, 20.634], [2.288, 1.688, 19.112], [0.731, 2.674, 24.642], [9.485, 3.971, 24.276], [6.176, 8.255, 20.469], [5.989, 5.441, 22.882], [4.344, 1.571, 20.959], [7.738, 6.56, 23.172], [4.237, 6.835, 20.728], [9.666, 4.338, 19.032], [2.491, 9.219, 24.265], [0.741, 6.554, 23.169], [6.238, 3.352, 17.211], [5.958, 4.634, 19.033], [2.497, 7.966, 22.68], [7.73, 2.678, 24.645], [4.245, 7.927, 24.637], [9.489, 5.444, 22.889], [2.452, 8.267, 20.506], [4.237, 1.308, 23.164], [0.692, 5.568, 19.529], [0.793, 6.864, 21.076], [7.795, 9.368, 20.85], [0.637, 1.571, 21.04], [0.746, 7.925, 24.636], [0.766, 9.403, 20.716], [2.489, 5.438, 22.879], [9.488, 9.223, 24.269], [2.356, 4.494, 19.054], [9.572, 6.572, 15.487], [0.739, 10.366, 24.695], [7.871, 5.618, 19.185], [2.673, 8.152, 17.162], [4.194, 4.084, 20.705], [2.486, 0.19, 22.876], [0.736, 1.306, 23.169], [2.487, 3.97, 24.272], [5.492, 1.235, 16.417], [5.99, 7.969, 22.68], [0.611, 5.375, 13.215], [5.357, 2.549, 11.758], [9.66, 9.426, 16.889], [2.966, 1.208, 16.015], [0.724, 4.132, 20.982], [9.336, 3.131, 17.501], [0.89, 10.34, 13.177], [6.086, 8.202, 17.087], [0.482, 3.305, 16.504], [2.317, 6.565, 15.639], [8.409, 6.764, 12.7], [7.821, 4.574, 17.327], [4.892, 0.613, 12.182], [4.225, 9.364, 20.589], [2.161, 6.996, 18.873], [3.722, 3.055, 12.791], [0.754, 7.198, 14.509], [1.014, 1.681, 15.554], [4.402, 0.44, 19.171], [7.649, 9.581, 16.44], [7.859, 0.37, 19.476], [4.329, 6.998, 17.509], [6.607, 7.004, 15.381], [6.11, 4.093, 15.215], [7.279, 0.671, 15.259], [7.912, 2.117, 16.522], [7.881, 5.774, 14.548], [0.376, 0.537, 17.087], [9.45, 1.725, 19.03], [4.322, 5.226, 15.369]]}, "structure_after_r2SCAN": {"cell_angstrom": [10.5, 10.5, 30.0], "elements": "O O O O O O Si O O O O Si O Si O O O O O O Si Si O O O Si O O Si Si O O Si O O O Si Si O O O Si O Si O Si O O O O O Si Si Si O O Si Si O Si O Si O Si O O O Si O O O Si O O O Hf O O O Hf Hf Hf O O O Hf Hf O O O O O O O O O O O Hf O O Hf O Hf O Hf O O Hf Hf O O Hf O O Hf Hf Hf O O O O O Hf Hf Hf O O O O O O Hf O O O Hf Hf O O Hf Hf O O O O Mg O O Mg O Mg O O O O Mg O O Mg Po Po Po O Mg O O O Po O Po O O Po", "tags": "100011010110110101000100011010111101001101001011100110001101101100100010121122221211212212122221111112212112212121122112222121111212211211122212111111111111111111111111111111", "positions_angstrom": [[3.413, 6.927, 11.785], [0.661, 9.747, 8.274], [6.392, 0.08, 6.009], [7.056, 6.276, 7.899], [9.307, 1.375, 12.118], [6.564, 4.33, 9.707], [3.548, 4.322, 8.521], [2.951, 1.492, 12.169], [1.014, 5.761, 5.651], [4.981, 0.641, 13.895], [9.219, 9.312, 12.447], [2.032, 4.522, 5.95], [7.469, 8.235, 10.683], [6.334, 9.176, 10.013], [0.21, 8.219, 6.156], [8.826, 2.263, 9.652], [8.786, 9.761, 6.999], [3.753, 5.454, 9.633], [6.623, 9.384, 8.424], [3.448, 2.837, 9.168], [7.683, 5.137, 8.83], [9.87, 0.153, 13.003], [4.848, 4.446, 7.552], [6.923, 8.059, 6.074], [3.56, 4.6, 5.298], [10.221, 6.428, 9.652], [5.28, 5.057, 11.839], [0.083, 6.417, 8.063], [1.752, 9.798, 9.402], [8.781, 2.547, 8.024], [6.157, 10.525, 10.781], [2.664, 4.399, 11.739], [4.454, 0.715, 15.402], [3.276, 9.519, 11.902], [0.452, 0.403, 5.896], [0.043, 3.47, 11.462], [10.4, 6.648, 6.452], [6.131, 1.59, 6.577], [0.901, 5.646, 10.423], [10.003, 7.813, 10.475], [1.228, 3.154, 5.501], [0.996, 4.758, 11.779], [7.602, 1.926, 7.136], [0.953, 1.858, 6.462], [2.325, 8.331, 9.785], [5.069, 4.354, 5.945], [8.786, 5.693, 9.864], [9.494, 0.458, 14.542], [7.848, 3.556, 11.795], [2.431, 1.623, 7.072], [10.278, 2.245, 7.516], [2.095, 0.192, 11.995], [9.128, 2.696, 11.203], [3.51, 1.493, 8.264], [5.62, 2.829, 5.625], [5.017, 1.381, 7.73], [8.773, 7.99, 11.59], [6.316, 3.831, 11.244], [8.871, 6.285, 5.966], [3.817, 5.466, 11.232], [1.137, 0.047, 10.69], [7.275, 6.494, 6.307], [6.295, 2.466, 18.516], [3.538, 8.266, 10.868], [2.263, 4.556, 7.562], [8.531, 4.134, 7.892], [4.949, 8.277, 10.14], [10.399, 9.663, 6.829], [6.222, 5.468, 5.553], [3.064, 0.186, 9.073], [4.414, 9.713, 16.075], [7.186, 9.444, 6.888], [2.573, 9.956, 18.282], [4.418, 10.853, 24.277], [7.883, 2.148, 20.649], [9.659, 8.789, 20.112], [9.654, 3.206, 22.276], [7.914, 8.412, 24.232], [7.92, 10.855, 24.28], [6.165, 4.454, 23.86], [6.22, 3.572, 20.224], [7.917, 1.795, 22.755], [6.274, 10.255, 18.624], [4.429, 4.556, 16.879], [4.416, 3.16, 24.227], [0.826, 0.907, 18.838], [4.42, 7.04, 22.754], [9.667, 0.676, 22.466], [0.977, 8.878, 15.836], [4.415, 5.603, 24.285], [9.692, 10.081, 18.443], [2.66, 3.2, 22.275], [0.92, 5.6, 24.29], [9.662, 8.454, 22.274], [6.169, 0.677, 22.463], [7.94, 4.684, 20.343], [6.725, 7.67, 18.399], [3.232, 3.863, 14.411], [2.6, 3.496, 20.166], [7.912, 7.295, 20.602], [9.718, 7.336, 18.673], [6.17, 9.705, 23.852], [6.163, 3.203, 22.272], [4.276, 5.986, 18.702], [7.915, 5.604, 24.289], [9.611, 3.424, 20.233], [2.494, 2.139, 18.711], [0.91, 3.158, 24.23], [9.664, 4.454, 23.864], [6.32, 8.759, 20.089], [6.169, 5.924, 22.47], [4.518, 2.041, 20.546], [7.917, 7.043, 22.76], [4.399, 7.303, 20.32], [9.758, 4.818, 18.605], [2.671, 9.702, 23.852], [0.921, 7.037, 22.757], [6.357, 3.7, 16.86], [6.175, 5.042, 18.58], [2.676, 8.449, 22.268], [7.91, 3.161, 24.232], [4.424, 8.41, 24.225], [9.668, 5.927, 22.477], [2.613, 8.728, 20.13], [4.417, 1.791, 22.752], [0.833, 6.026, 19.111], [0.956, 7.336, 20.655], [7.984, 9.834, 20.449], [0.818, 2.059, 20.615], [0.926, 8.408, 24.224], [0.948, 9.89, 20.302], [2.669, 5.922, 22.467], [9.668, 9.706, 23.857], [2.523, 4.971, 18.677], [9.685, 6.824, 15.456], [0.918, 10.849, 24.283], [8.017, 6.126, 18.86], [2.791, 8.526, 16.79], [4.391, 4.544, 20.279], [2.665, 0.674, 22.464], [0.916, 1.79, 22.757], [2.666, 4.453, 23.86], [5.63, 1.637, 16.128], [6.17, 8.452, 22.268], [0.702, 5.416, 13.19], [5.385, 2.61, 11.652], [9.831, 9.962, 16.436], [3.077, 1.419, 15.811], [0.87, 4.609, 20.551], [9.532, 3.532, 17.115], [1.001, 10.472, 13.167], [6.171, 8.516, 16.657], [0.719, 3.835, 16.205], [2.331, 6.781, 15.415], [8.63, 6.828, 12.673], [7.962, 5.043, 16.757], [4.918, 0.716, 11.969], [4.352, 9.847, 20.238], [2.313, 7.462, 18.486], [3.813, 3.067, 12.779], [0.733, 7.367, 14.323], [1.306, 2.258, 15.238], [4.508, 0.863, 18.795], [7.666, 9.977, 16.123], [7.997, 0.833, 19.074], [4.418, 7.276, 17.017], [6.681, 7.219, 15.146], [6.088, 4.329, 14.85], [7.394, 1.028, 14.956], [8.079, 2.539, 16.109], [7.982, 5.862, 14.647], [0.548, 1.074, 16.7], [9.616, 2.193, 18.638], [4.269, 5.436, 15.095]]}, "run_times": ["melt and quench of 2 cells with the learned potential PET-MAD, 64 runs (174 atoms): 2,159 to 5,844 s each on 4 vCPUs (AMD EPYC, Intel Xeon).", "r²SCAN relaxation, 128 runs (174 atoms): 508 to 2,954 s each on 16 vCPUs (AMD EPYC, Intel Xeon).", "HSE06 single point, 4 runs (174 atoms): 959 to 1,443 s each on 16 vCPUs (AMD EPYC)."]}